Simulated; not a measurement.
{"formula": "BaSr3Co4O12", "space_group": "P1", "property": "altermagnetism and spin splitting", "method": {"name": "r²SCAN+U (U = 2.3 eV on Co)", "program": "dft", "known_error": "Its classing of a given order agreed with a second analysis for all 137 antiferromagnets in our tests, so it is as sure as the calculated order and structure."}, "notes": ["These values belong to the calculated collinear order, which may well not be the real one, and another order would have others.", "The remaining notes are on the crystal's structure and ground state.", "In our tests on oxides, the gap in r²SCAN with a U missed measured ones by 0.5 eV on average, and was about as often too wide as too narrow.", "r²SCAN+U can choose the wrong magnetic order, or give one to a crystal that really has none.", "With a U, an order of the d orbitals can distort a crystal far more than it really does."], "caution": "The crystal's structure or ground state is in some doubt; see the notes after the results.", "values": {"is_altermagnet": false, "largest_spin_moment_within_a_sphere_μB": 0.93}, "structure": {"cell": {"a": 4.857, "b": 5.493, "c": 9.395, "alpha": 90.08, "beta": 90.67, "gamma": 90.04}, "sites": [["Ba", "1a", 0, 0, 0], ["Sr", "1a", 0.012, 0.5001, 0.5017], ["Sr", "1a", 0.5037, 0.4987, 0.1692], ["Sr", "1a", 0.5166, 0.9993, 0.6674], ["Co", "1a", 0.1764, 0.4996, 0.8305], ["Co", "1a", 0.3529, 0.9996, 0.3406], ["Co", "1a", 0.6764, 0.4997, 0.8301], ["Co", "1a", 0.8534, 0.9999, 0.3404], ["O", "1a", 0.0954, 0.2273, 0.2662], ["O", "1a", 0.1058, 0.7722, 0.2661], ["O", "1a", 0.1191, 0, 0.4922], ["O", "1a", 0.4083, 0.4997, 0.6797], ["O", "1a", 0.4327, 0.7234, 0.908], ["O", "1a", 0.4354, 0.2757, 0.9077], ["O", "1a", 0.5892, 0.0004, 0.1886], ["O", "1a", 0.6084, 0.2252, 0.4153], ["O", "1a", 0.6175, 0.7742, 0.4149], ["O", "1a", 0.9144, 0.7223, 0.752], ["O", "1a", 0.9173, 0.2769, 0.7519], ["O", "1a", 0.9367, 0.5, 0.9827]], "relaxed_in": "r²SCAN+U (U = 2.3 eV on Co)", "starting_structure": "a calculated one from the Alexandria database"}, "ground_state": {"method": "r²SCAN+U", "program": "dft", "energy_above_hull_meV_per_atom": 8, "magnetic_order": "antiferromagnetic", "kind_of_order_is_decided_in_this_method": false}, "notes_on_the_results": {"notes": ["In the calculated order, spins are opposed in all of the Co1–Co3 pairs at 2.43 Å and in all of the Co2–Co4 pairs at 2.43 Å. An element's sites are numbered as they come in the structure. The real crystal's pattern can be another.", "It isn't an altermagnet, since a translation takes one spin's atoms to the other's, which makes the two spins' bands the same at every k-point. None of the orders that were searched is one.", "The remaining notes are on the crystal's structure and ground state.", "The crystal's structure is within 0.1 Å of space group Pm.", "The crystal's relaxation began in space group Pm with 20 atoms in the primitive cell, and didn't keep that symmetry.", "The magnetic order is undecided, since the lowest states are too close to rank with confidence."]}}